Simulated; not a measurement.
{"formula": "CuSeO4", "space_group": "P2_1/m", "property": "band gap", "method": {"name": "HSE06, without phonons or spin–orbit coupling", "program": "dft", "known_error": "In our tests on nine magnetic oxides of copper, HSE06's gap was always wider than the measured one, by 1.4 eV on average."}, "notes": ["Whether the gap is direct is judged in the zone of the magnetic cell, which is twice as large as the crystal's primitive cell and folds its bands.", "Excitations within a partly filled d shell can absorb light far below this gap.", "The remaining notes are on the crystal's structure and ground state.", "r²SCAN binds monovalent Cu in oxides too weakly against divalent Cu and the metal, by about 0.1 eV for each Cu atom in our test against measurement. So it makes Cu₂O unstable against CuO and Cu, though the real one is stable.", "r²SCAN can choose the wrong magnetic order, or give one to a crystal that really has none."], "caution": "The crystal's structure or ground state is in some doubt; see the notes after the results.", "structure": {"cell": {"a": 4.706, "b": 6.535, "c": 5.088, "beta": 110.8}, "sites": [["Cu", "2a", 0, 0, 0], ["Se", "2e", 0.3611, 0.25, 0.6696], ["O", "2e", 0.2841, 0.25, 0.331], ["O", "2e", 0.7467, 0.25, 0.8303], ["O", "4f", 0.2374, 0.0383, 0.7662]], "relaxed_in": "r²SCAN", "starting_structure": "a calculated one from the Materials Project"}, "values": {"band_gap_eV": 3.81, "gap_type": "indirect", "least_direct_gap_eV": 3.86, "sizes_of_the_largest_moments_within_atomic_spheres_μB": {"Cu": 0.79}}, "measured": ["Measured on CuO4Se (Pnma): ordered moment 0.9 μB (for Cu, give or take 0.1, at 7.2 K, by neutron diffraction, on a powder).", "Measured on CuSeO4 (Pnma): ordered moment 0.9 μB (for Cu, 7.2 K)."], "ground_state": {"method": "r²SCAN", "program": "dft", "energy_above_hull_meV_per_atom": 13, "band_gap_eV": 1.18, "magnetic_order": "antiferromagnetic"}, "notes_on_the_results": {"notes": ["The remaining notes are on the crystal's structure and ground state.", "The crystal's relaxation began in space group Cmcm with 12 atoms in the primitive cell, and didn't keep that symmetry.", "The crystal lies 13 meV per atom above another structure of this formula, one from the Materials Project in space group Pnma."]}, "run_times": {"this_property": ["HSE06 single point with band energies (24 atoms, 30 k-points, bands at 3 k-points, spin-polarised): 65 s on 16 vCPUs (AMD EPYC)."]}}